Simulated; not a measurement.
{"formula": "K2Co3O6", "space_group": "C2", "property": "relaxed structure and formation energy", "method": {"name": "r²SCAN+U (U = 2.3 eV on Co)", "program": "dft", "known_error": "On oxides and halides with a U in our tests, it missed measured formation enthalpies by 0.03 eV per atom and volumes by 1% on average. Its competing phases and elements may have used any of our builds. Put on one zero, their energies agreed within 0.13 meV per atom in nine of ten, but about one magnetic run in fifty ended in another state."}, "notes": ["A learned potential took the relaxation's first steps, and DFT finished it. No distortion of lower symmetry was looked for, except any that an order of spins or orbitals brings, so the crystal may be unstable against one.", "The hull is built from a list of measured and predicted phases of these elements, in the same method. Most of those were relaxed by a learned potential and then loosely by DFT, which in a few left the potential's cell as it was.", "The energies of the metals with a U, and of O₂, F₂ and Cl₂, each have a shift that is fitted to measured formation enthalpies.", "A label such as K1 counts that element's sites, in the structure's order.", "The crystal's structure is within 0.1 Å of space group C2/m.", "The formation energy is relative to bcc K, Co's fitted energy and O₂'s fitted energy.", "Its gap is called direct or indirect in the zone of the magnetic cell, which is twice as large as the crystal's primitive cell and folds its bands.", "In our tests on oxides, the gap in r²SCAN with a U missed measured ones by 0.5 eV on average, and was about as often too wide as too narrow.", "r²SCAN+U can choose the wrong magnetic order, or give one to a crystal that really has none.", "With a U, an order of the d orbitals can distort a crystal far more than it really does."], "caution": "Some of these results are doubtful; see the notes after them.", "structure": {"cell": {"a": 4.962, "b": 8.594, "c": 6.251, "beta": 105.01}, "sites": [["K", "2a", 0, 0, 0], ["K", "2a", 0, 0.3321, 0], ["Co", "2b", 0, 0.1691, 0.5], ["Co", "2b", 0, 0.5031, 0.5], ["Co", "2b", 0, 0.8354, 0.5], ["O", "4c", 0.217, 0.3376, 0.6589], ["O", "4c", 0.2166, 0.6673, 0.66], ["O", "4c", 0.223, 0.0026, 0.6595]], "relaxed_in": "r²SCAN+U (U = 2.3 eV on Co)", "before_relaxation": {"source": "a calculated one, made by putting other elements into a structure from the Materials Project or the Crystallography Open Database and relaxing it with the learned potential PET-OMat", "space_group": "C2/m", "cell": {"a": 5.01, "b": 8.673, "c": 6.338, "beta": 105.19}, "sites": [["K", "4g", 0, 0.1667, 0], ["Co", "2c", 0, 0, 0.5], ["Co", "4h", 0, 0.3338, 0.5], ["O", "4i", 0.2809, 0, 0.3418], ["O", "8j", 0.2189, 0.1667, 0.6575]]}}, "values": {"formation_energy_eV_per_atom": -1.36, "energy_above_hull_meV_per_atom": 25, "band_gap_eV": 1.77, "gap_is_direct": false, "least_direct_gap_eV": 1.81, "density_g_per_cm3": 4.53, "volume_Å3_per_atom": 11.7, "magnetic_order": "antiferromagnetic", "kind_of_order_is_decided_in_this_method": true, "net_moment_μB_per_formula_unit": 0.0, "dimensions_of_bonding": 3, "is_polar": false, "nearest_neighbours_Å": {"Co–O": 1.89, "K–O": 2.63}, "neighbours": {"K1 and K2": "6 O at 2.63 to 2.66 Å", "Co1 and Co3": "6 O at 1.92 to 1.93 Å [CoO₆ octahedron, angles 82 to 97°]", "Co2": "6 O (2 at 1.89 and 4 at 1.90 Å) [CoO₆ octahedron, angles 83 to 97°]", "O1, O2 and O3": "3 Co at 1.89 to 1.93 Å and 2 K at 2.63 to 2.66 Å"}, "shortest_distances_of_other_pairs_Å": {"K–K": 2.85, "Co–Co": 2.86, "K–Co": 3.42}, "lowest_mixture_of_other_formulas": [{"formula": "K3Co5O10", "space_group": "P1", "share_of_atoms": 0.818, "formation_energy_eV_per_atom": -1.373, "structure_is_from": "our own calculations"}, {"formula": "KCoO2", "space_group": "P4/nmm", "share_of_atoms": 0.182, "formation_energy_eV_per_atom": -1.435, "structure_is_from": "the Materials Project"}], "energy_above_that_mixture_meV_per_atom": 25}, "notes_on_the_results": {"notes": ["The crystal's relaxation began in space group C2/m with 11 atoms in the primitive cell, and didn't keep that symmetry.", "Through its 6 O, each Co shares edges with 6 Co. That count leaves out K.", "Another structure of this formula, one from our own calculations in space group C2/m too but with its atoms arranged differently, lies 10 meV per atom below the crystal. That structure has a formation energy of −1.370 eV per atom and 11.7 Å³ per atom, and is listed with 11 atoms in its primitive cell. On its own mesh of k-points, that structure's gap is 1.1 eV in r²SCAN+U (a full calculation may find another magnetic order, and a gap that differs by about 1 eV).", "Occupations of the d shells' natural orbitals, out of 1 for each spin, with U = 2.3 eV on Co: Co1, 0.99 × 2, 0.98, 0.34, 0.33 in both spins; Co2, majority 1.00 × 3, 0.56 × 2 and minority 0.99 × 2, 0.40 × 2, 0.16; Co3, 0.99 × 2, 0.98, 0.34, 0.33 in both spins.", "The electrons with a U may settle in several states, and this is the lowest that a search found in this cell. The orbitals with a U have less symmetry than the starting structure, and the atoms were free to follow."]}, "run_times": {"relaxation_and_ground_state": ["The learned potential PET-OMat, first guess at the structure, which DFT may not use (11 atoms): 8 s on 4 vCPUs (AMD EPYC).", "r²SCAN+U single point, 26 runs: from 12 s (11 atoms, 81 k-points, light settings) to 2.5 min (11 atoms, 63 k-points, spin-polarised) on 4 vCPUs (Intel Xeon), summing to 21 min.", "r²SCAN+U single point, 11 runs (spin-polarised): from 12 s (22 atoms, 40 k-points, light settings) to 2.2 min (22 atoms, 192 k-points) on 16 vCPUs, summing to 8.3 min.", "r²SCAN+U search for the lowest filling of the orbitals, 4 runs (spin-polarised, light settings): from 91 s (22 atoms, 12 k-points) to 14 min (11 atoms, 3×3×3 k-mesh) on 4 vCPUs (Intel Xeon), summing to 32 min.", "r²SCAN+U relaxation, 3 runs (spin-polarised): from 12 s (11 atoms, 81 k-points, 2 steps) to 3.2 min (22 atoms, 192 k-points, 4 steps) on 16 vCPUs (Intel Xeon), summing to 3.8 min.", "r²SCAN+U single point with band energies, 2 runs (22 atoms, 192 k-points, spin-polarised): 2.1 min (bands at 153 k-points) and 2.4 min (bands at 31 k-points) on 16 vCPUs (Intel Xeon).", "Together these used 8.0 vCPU-hours."]}}